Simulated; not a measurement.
{"formula": "Ca4Al6O13", "space_group": "I-43m", "property": "point defect", "of": {"defect": "Si on Al's site"}, "method": {"name": "HSE06 supercell at one k-point, with the atoms held where r²SCAN left them after a search in PBEsol, and corrected for its size", "program": "VASP 6.6.1, with our DFT code for the band gap and the permittivities, and pydefect 0.10.1 for the correction", "known_error": "Twenty donors' levels were 0.13 eV from measured ones on average, but the eight deeper than 0.1 eV were 0.3 off and the worst 1.2."}, "notes": ["Charges from +1 to −1 were calculated, in a supercell of 92 atoms whose images lie 12.4 Å apart. There, at one mean-value k-point, away from Γ, VASP relaxed eight defect structures with PBEsol, and then, with r²SCAN, the best at each charge that the defect held. A relaxation stops, often at its first step in the second functional, once it is predicted to gain under 4 meV more in the first or 8 meV in the second, and that gain is counted. One that runs out of steps may have up to 50 meV left. The size correction (after Kumagai and Oba) uses a static permittivity of 6.4.", "Only the nearest neighbours are listed, so longer bonds may be left out.", "The remaining notes are on the crystal's structure and ground state.", "The gap in r²SCAN is typically 20 to 30% too narrow, by our tests."], "caution": "Some of these results are doubtful; see the notes after them.", "structure": {"cell": {"a": 8.795}, "sites": [["Ca", "8c", 0.1538, 0.1538, 0.1538], ["Al", "12d", 0.25, 0.5, 0], ["O", "2a", 0, 0, 0], ["O", "24g", 0.1397, 0.1397, 0.4101]], "relaxed_in": "r²SCAN", "starting_structure": "a calculated one from the Materials Project"}, "values": {"host_band_gap_eV": 5.56, "stable_charges": [1, 0], "transition_levels": [{"charges": "+1/0", "above_valence_band_eV": 5.4, "below_conduction_band_eV": 0.16, "kind": "shallow donor"}]}, "ground_state": {"method": "r²SCAN", "program": "our DFT code", "energy_above_hull_meV_per_atom": 38, "magnetic_order": "none"}, "notes_on_the_results": {"notes": ["VASP then ran HSE06 on two of the defect's structures and on the perfect cell, with the atoms held. Those are the states that were stable in r²SCAN or might become so, and the hybrid hasn't tested any other charge. The valence-band top is the perfect cell's highest level, moved by r²SCAN's step from its k-point to the true top, and the gap of 5.6 eV is HSE06's by our DFT code.", "As the Fermi level rises through the gap, the defect's charge goes from +1 to 0. (+1/0) is shallow: no deeper state of its electron was found, and a hydrogen-like model with a calculated band mass of 0.48 free-electron masses binds it by roughly 0.16 eV. No negative state was found to be stable in the gap.", "Counting from the valence-band top, the study from r²SCAN's energies, in the same gap, has (+1/0) shallow, about 0.16 eV from the conduction-band bottom by a hydrogen-like model.", "At a charge of +1, it has 4 O at 1.63 Å, where Al had 4 O at 1.75 Å.", "In HSE06 some of the charge is in a band at a charge of 0, so that state is left out.", "At a charge of −1 the extra electrons spread widely from each of the search's usual starting structures that settled in PBEsol, whose conduction band lies too low. So three distorted starting structures were relaxed again at a k-point where that band lies 0.53 eV higher. The lowest structure that kept those electrons localised was relaxed in r²SCAN at the usual k-point, and kept them there too.", "These further numbers aren't settled. A state at a charge of 0 isn't counted, since some of the charge is in a band. If it is counted, then by HSE06's own states, at +1 and 0, (+1/0) lies 0.01 eV inside the conduction band. The energy of so spread an electron depends on the cell. At its one k-point, the perfect crystal's lowest empty level lies 0.44 eV above the conduction-band bottom, and the electron gains up to 0.10 eV by exchange with itself.", "A shallow level's depth isn't the hybrid's own, since the model takes its mass and permittivity from the study in r²SCAN. HSE06 often makes so wide a gap too narrow, by a few tenths of an eV or, in the widest, by over 2 eV, so levels may lie further from one edge or both than is given, and one just inside the true gap may be missed.", "The remaining notes are on the crystal's structure and ground state.", "Learned potentials relaxed some other structures of this formula and put them higher, and DFT didn't calculate them, so one may still be lower."]}, "run_times": {"this_property": ["Our DFT code, r²SCAN single point (23 atoms, 3×3×3 k-mesh): 8 s on 4 vCPUs (AMD EPYC).", "Our DFT code, HSE06 single point with band energies (23 atoms, 3×3×3 k-mesh, bands at 1 k-point): 30 s on 16 vCPUs (AMD EPYC).", "Our DFT code, r²SCAN single point with band energies (23 atoms, 4×4×4 k-mesh, bands at 4 k-points): 10 s on 4 vCPUs (AMD EPYC).", "Our DFT code, r²SCAN DFPT Γ-point phonons, permittivity and Born charges with their ground state (23 atoms, 3×3×3 k-mesh, further k-points of its own for the field's response): 35 s on 16 vCPUs (AMD EPYC).", "pydefect, finite-size charge corrections, 9 runs: 2 to 3 s each on 4 vCPUs, summing to 20 s.", "Its runs, timed or not, include those on the perfect crystal, and the semilocal search for the defect's structures."]}}